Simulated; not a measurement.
{"formula": "Fe4Ir2InSi", "space_group": "P-4m2", "property": "Mössbauer parameters", "of": {"nucleus": "193Ir"}, "method": {"name": "r²SCAN", "program": "dft", "known_error": "These runs use the DFT code's usual PAW data, as the ground state did."}, "notes": ["The hyperfine field rests on the calculated magnetic order, leaves out its orbital and dipolar parts, which can be as large, and isn't given as a value. It has hardly been tested at this nucleus, and may be several times off.", "Spin–orbit coupling is left out, which can move the gradients at and beside Ir and In. In our tests it moved some heavy elements' by next to nothing, and Bi's in Bi₂Se₃ by over half.", "The gradients are those of the magnetic state, whose order, uneven filling of the orbitals or slight distortion can give a site a gradient or an asymmetry that the structure's symmetry forbids.", "The remaining notes are on the crystal's structure and ground state.", "r²SCAN puts the magnetic metals Cr, Fe and Co too low in energy beside many of their compounds, so one that has been made can seem unstable, most of all where that element is among its competing phases.", "r²SCAN can give a metal moments that are too large, or that the real one lacks, and can choose the wrong order."], "values": {"sites": {"Ir": {"isomer_shift_mm_per_s": 0.16, "quadrupole_splitting_mm_per_s": 0.49, "Vzz_1e21_V_per_m2": 2.95, "asymmetry": 0.69, "Vzz_axis": "along c", "contact_hyperfine_field_T": null}}}, "structure": {"cell": {"a": 4.136, "c": 6.296}, "sites": [["Fe", "1a", 0, 0, 0], ["Fe", "1c", 0.5, 0.5, 0.5], ["Fe", "2g", 0, 0.5, 0.2684], ["Ir", "2g", 0, 0.5, 0.7212], ["In", "1b", 0.5, 0.5, 0], ["Si", "1d", 0, 0, 0.5]], "relaxed_in": "r²SCAN", "starting_structure": "a calculated one from the Open Quantum Materials Database"}, "ground_state": {"method": "r²SCAN", "program": "dft", "energy_above_hull_meV_per_atom": 106, "magnetic_order": "ferromagnetic"}, "notes_on_the_results": {"notes": ["The parameters are for atoms at rest. Velocities are for the γ ray of 73 keV. The splitting has the sign of eQVzz, for the ground level's tabulated quadrupole moment Q of +751 mb (Stone, IAEA, INDC(NDS)-0833, 2021).", "At Ir the calculation gives a contact hyperfine field of −67.4 T, counted as positive along the crystal's net spin moment.", "By Löwdin's projections in the DFT code, Ir's d orbitals hold 8.19 electrons, and dxy + dx²−y² − (dxz + dyz)/2 − dz² is −0.01, with z along the axis of Vzz. These counts move charge from anions to cations, so they compare only between sites with like neighbours, and to about 0.03 electron. A positive imbalance makes Vzz more positive, but uneven p orbitals, which aren't counted, often outweigh it.", "The isomer shift is against Ir metal, from the density at the nucleus by a straight line that is fitted to the measured shifts of 7 sites. So few sites make the known error itself unsure, and five of them are complex ions, which we calculated in salts of our own choice."]}, "run_times": {"this_property": ["r²SCAN single point with electric field gradients (8 atoms, 3,528 k-points, spin-polarised): 63 s on 16 vCPUs (Intel Xeon).", "r²SCAN single point with electric field gradients on a coarser k-mesh as a check (8 atoms, 1,690 k-points, spin-polarised): 98 s on 4 vCPUs (Intel Xeon).", "r²SCAN single point (8 atoms, 810 k-points, spin-polarised): 70 s on 4 vCPUs (AMD EPYC).", "Together these used 28 vCPU-minutes."]}}